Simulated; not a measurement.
{"material": "amorphous SiO₂/largely crystalline HfO₂ with an oxide layer of 50% Nd and 50% U, at 3.6×10¹⁴ cations/cm²", "family": "thinner and thicker dipole layers between amorphous silica and largely crystalline hafnia", "design": {"dopant": "U", "codopant": "Nd", "share": 50, "cations": 4}, "added_cations_1e14_per_cm2": {"Nd": 1.81, "U": 1.81}, "method": "Learned potentials made this structure. NEP89 quenched the two films, and PET-MAD relaxed them, and then, with every mass set to 25 u, melted the middle of the stack at 5000 K, held it at 3200 K for 4.5 ps, cooled it to 1400 K in 9 ps and then to 100 K, and relaxed it. r²SCAN in our DFT code at 500 eV (PAW, Γ point, dipole correction) then relaxed it for up to 12 steps, towards 0.12 eV/Å. Atoms tagged 0 stayed where the potentials put them, and those tagged 2 moved as one body. The undoped stacks' and crystalline oxides' values were calculated beforehand in our DFT code, with the same PAW files. A threshold shift is the vacuum step of a blank, which is the same stack with a layer of HfO₂, less this stack's. The learned potential is poor for open 4f shells, so it melted La in place of Nd, and only the DFT relaxation tells the two apart. There Nd is trivalent, with its 4f electrons held in the core, so their levels are left out of the gap. The blank's layer has as many cations as this one. What HSE06 adds to the blank is taken from a blank with eight. No cell was tested for whether bonds still join the silica to the hafnia.", "check_against_measurements": "At this dose the method failed its check. With La, Al and Y, mean shifts from the blank were 0.165 V off, where predicting no shift gives 0.166, though the three came out in the measured order. From the stack with no layer, which wasn't the check's zero, they were 0.05 V off. The measured values were interpolated or scaled from other doses, and the other elements and quantities are unchecked at this one. No measured shift was compared for Nd. No measured shift was compared for U.", "limits": "There is no silicon channel, gate metal or fixed charge, and the layer was put at the interface by hand. The potentials have no explicit long-range electrostatics. PET-MAD's energies favour large dipoles more than r²SCAN's do, so it probably exaggerates differences between layers. The slab's free faces can set its gap. The melt's height is fixed by an assumed volume for each oxide, which the added thickness mostly repeats.", "note": "This is one small glass. Its step scatters from glass to glass by 0.6 to 1.2 V, depending on the layer, so only the mean of many is a prediction. A state's shares are as our DFT code divides it among the atoms, and another division would give other shares.", "caution": "Some of these results are doubtful; see the notes after them.", "zero_of_the_shifts": "The blank only adds HfO₂ to HfO₂, which should shift nothing, yet its vacuum step lies 0.21 ± 0.05 V from that of the stack with no layer, for an unknown cause. So the zero of these shifts is unsure by about that much, and those from the blank were mostly more negative than the measured ones.", "threshold_shift_of_all_cells_V": {"mean": -0.228, "standard_error": 0.063, "cells": 125, "mean_from_the_stack_with_no_layer": -0.016}, "r2SCAN": {"vacuum_step_hafnia_less_silica_eV": -1.674, "slab_gap_eV": 1.792, "highest_filled_state_shares": {"Si": 0.01, "O": 0.95, "Hf": 0.04, "U": 0.0, "Nd": 0.0}, "lowest_empty_state_shares": {"Si": 0.0, "O": 0.08, "Hf": 0.0, "U": 0.92, "Nd": 0.0}, "threshold_shift_V": 0.087, "largest_force_left_eV_per_angstrom": 0.886, "dopants": {"Nd": {"effective_coordination_number": 5.82, "oxygen_bond_angstrom": 2.394, "share_of_its_oxygens_on_Si": 0.23, "share_of_its_oxygens_on_Hf": 0.77}, "U": {"effective_coordination_number": 4.59, "oxygen_bond_angstrom": 2.04, "share_of_its_oxygens_on_Si": 0.2, "share_of_its_oxygens_on_Hf": 0.6}}, "Si_O_Si_bridges": 41, "oxygens_on_one_Si": 14, "O_O_bonds": 0}, "structure_from_the_learned_potentials": {"cell_angstrom": [10.5, 10.5, 28.0], "elements": "Si Si Si Si O Si O O O O O O O O Si O Si O O O O Si Si O Si O Si Si O Si O Si O O Si O O Si Si O Si O O O Si O Si O O O O O O O O Si O O O Si O O O O O O Si O O O Si O O O O Hf Hf Hf O O Hf O Hf O Hf O O Hf O O Hf Hf O O Hf Hf O O Hf Hf O O O O Hf O O Hf O Hf O O Hf O O O O O O O Hf O O O O Hf Hf O O O O O Hf Hf O O O O O O O O Hf Hf O O U O Nd O O O O U O O Nd", "tags": "1011010101001010100110011001000000101001000111001101111100101101010111101222222221111221111221211111112211122121212122121112112122111222121222221111111111111", "positions_angstrom": [[5.136, 1.354, 14.51], [0.029, 0.477, 6.216], [5.417, 3.538, 12.467], [1.186, 1.008, 9.758], [0.359, 4.674, 5.577], [9.01, 2.334, 10.864], [9.82, 3.483, 7.599], [9.506, 2.822, 12.275], [0.684, 6.24, 7.787], [7.034, 9.436, 11.704], [0.181, 1.954, 5.565], [3.672, 9.9, 7.868], [8.434, 9.835, 9.69], [10.15, 7.222, 5.588], [4.489, 3.991, 9.539], [7.643, 7.976, 5.666], [10.256, 6.235, 9.15], [6.54, 6.491, 7.464], [8.519, 3.264, 5.296], [5.731, 10.478, 9.612], [10.165, 7.486, 13.436], [5.299, 6.483, 8.476], [2.772, 0.63, 7.267], [2.725, 7.755, 15.5], [7.123, 10.455, 10.474], [7.267, 3.893, 7.519], [9.726, 9.904, 8.737], [1.918, 5.089, 10.777], [4.418, 3.445, 7.968], [9.18, 8.419, 6.093], [9.658, 9.838, 5.417], [4.358, 3.107, 6.397], [4.987, 6.878, 5.385], [2.139, 1.494, 8.495], [1.48, 4.429, 13.666], [1.559, 10.446, 6.425], [1.862, 8.904, 12.331], [0.732, 6.16, 6.157], [6.57, 6.749, 5.876], [5.306, 8.008, 8.993], [3.713, 6.039, 6.048], [9.44, 8.628, 7.712], [3.912, 6.239, 7.652], [5.102, 3.242, 10.853], [4.536, 9.396, 9.22], [2.441, 6.626, 10.968], [8.556, 4.02, 8.473], [9.779, 0.637, 7.661], [3.998, 5.521, 18.896], [10.199, 10.104, 12.107], [2.232, 6.563, 5.655], [10.314, 1.822, 10.008], [5.388, 5.36, 9.593], [7.963, 6.977, 12.044], [8.296, 3.387, 9.888], [1.318, 10.435, 12.395], [7.074, 5.351, 5.226], [8.817, 5.601, 8.796], [0.479, 5.129, 10.091], [9.993, 3.36, 5.988], [10.078, 7.546, 10.104], [4.778, 4.96, 13.022], [3.708, 4.437, 5.7], [0.677, 9.967, 9.433], [3.584, 1.677, 6.308], [1.705, 4.186, 12.1], [7.146, 3.866, 5.894], [2.937, 4.289, 9.837], [3.647, 9.03, 10.543], [7.718, 1.328, 11.028], [2.999, 7.987, 11.644], [5.812, 2.971, 5.664], [6.074, 10.126, 16.834], [0.592, 6.566, 22.722], [7.595, 6.566, 22.715], [4.095, 10.447, 21.244], [5.844, 2.612, 22.345], [7.594, 10.449, 21.246], [5.844, 4.082, 20.952], [9.346, 6.611, 20.759], [9.343, 2.611, 22.351], [1.264, 2.384, 16.428], [3.164, 3.402, 16.465], [4.164, 7.919, 17.807], [8.486, 2.95, 14.007], [5.845, 6.61, 20.759], [9.345, 4.083, 20.96], [0.582, 0.608, 15.577], [1.925, 0.866, 11.197], [2.521, 10.448, 16.753], [7.834, 0.063, 15.63], [7.595, 5.197, 21.241], [7.59, 3.759, 22.772], [0.532, 0.449, 19.122], [0.595, 5.199, 21.247], [3.786, 5.954, 14.447], [5.289, 7.346, 15.458], [9.342, 1.184, 14.637], [5.452, 6.457, 17.333], [6.052, 0.725, 18.54], [3.246, 2.725, 18.318], [6.961, 3.631, 12.909], [2.341, 1.363, 20.762], [2.343, 9.335, 20.961], [0.688, 7.383, 15.157], [7.256, 2.171, 18.159], [3.969, 7.52, 12.859], [0.592, 10.449, 21.247], [5.846, 1.359, 20.761], [10.333, 4.213, 16.546], [2.34, 6.614, 20.764], [0.595, 5.671, 19.137], [4.094, 5.198, 21.243], [4.438, 1.985, 15.817], [4.096, 6.564, 22.717], [10.067, 6.304, 16.441], [9.343, 9.334, 20.956], [4.095, 3.757, 22.77], [7.68, 10.337, 19.195], [5.845, 9.332, 20.955], [3.992, 9.213, 16.166], [8.562, 3.85, 15.757], [1.891, 5.082, 16.845], [0.594, 1.317, 22.722], [1.777, 6.045, 13.89], [9.154, 1.529, 18.64], [2.344, 2.611, 22.347], [0.193, 9.169, 15.643], [7.593, 9.008, 22.772], [0.591, 9.009, 22.773], [9.319, 0.385, 17.004], [1.2, 8.006, 18.143], [2.388, 1.011, 18.553], [2.343, 7.862, 22.349], [4.095, 9.006, 22.771], [0.594, 3.759, 22.775], [4.772, 10.225, 14.473], [7.594, 1.316, 22.721], [4.106, 0.128, 19.106], [4.093, 1.315, 22.716], [2.344, 4.084, 20.958], [9.344, 1.362, 20.765], [5.844, 7.86, 22.345], [9.343, 7.86, 22.345], [9.917, 3.26, 18.214], [4.526, 5.02, 16.194], [9.204, 8.35, 11.934], [4.77, 2.191, 13.172], [6.138, 8.137, 13.362], [1.535, 0.584, 13.831], [7.91, 9.06, 14.447], [6.792, 1.501, 14.659], [0.121, 3.987, 14.38], [2.337, 6.545, 18.448], [7.27, 6.608, 17.978], [2.804, 3.952, 14.481], [9.306, 7.447, 18.427]]}, "structure_after_r2SCAN": {"cell_angstrom": [10.5, 10.5, 28.0], "elements": "Si Si Si Si O Si O O O O O O O O Si O Si O O O O Si Si O Si O Si Si O Si O Si O O Si O O Si Si O Si O O O Si O Si O O O O O O O O Si O O O Si O O O O O O Si O O O Si O O O O Hf Hf Hf O O Hf O Hf O Hf O O Hf O O Hf Hf O O Hf Hf O O Hf Hf O O O O Hf O O Hf O Hf O O Hf O O O O O O O Hf O O O O Hf Hf O O O O O Hf Hf O O O O O O O O Hf Hf O O U O Nd O O O O U O O Nd", "tags": "1011010101001010100110011001000000101001000111001101111100101101010111101222222221111221111221211111112211122121212122121112112122111222121222221111111111111", "positions_angstrom": [[5.266, 1.032, 14.21], [0.029, 0.477, 6.216], [5.438, 3.327, 12.31], [1.206, 0.96, 9.741], [0.359, 4.674, 5.577], [9.024, 2.301, 10.885], [9.82, 3.483, 7.599], [9.48, 2.715, 12.35], [0.684, 6.24, 7.787], [6.995, 9.412, 11.649], [0.181, 1.954, 5.565], [3.672, 9.9, 7.868], [8.425, 9.827, 9.68], [10.15, 7.222, 5.588], [4.5, 3.976, 9.513], [7.643, 7.976, 5.666], [10.267, 6.204, 9.152], [6.54, 6.491, 7.464], [8.519, 3.264, 5.296], [5.693, 10.476, 9.606], [10.301, 7.122, 12.972], [5.299, 6.483, 8.476], [2.772, 0.63, 7.267], [2.779, 7.339, 15.54], [7.1, 10.452, 10.439], [7.267, 3.893, 7.519], [9.726, 9.904, 8.737], [1.888, 4.988, 10.81], [4.418, 3.445, 7.968], [9.18, 8.419, 6.093], [9.658, 9.838, 5.417], [4.358, 3.107, 6.397], [4.987, 6.878, 5.385], [2.139, 1.494, 8.495], [1.683, 4.054, 13.67], [1.559, 10.446, 6.425], [2.017, 8.853, 12.473], [0.732, 6.16, 6.157], [6.57, 6.749, 5.876], [5.337, 8.015, 8.973], [3.713, 6.039, 6.048], [9.44, 8.628, 7.712], [3.912, 6.239, 7.652], [5.176, 3.098, 10.696], [4.52, 9.372, 9.213], [2.35, 6.552, 11.015], [8.556, 4.02, 8.473], [9.779, 0.637, 7.661], [3.991, 5.199, 18.414], [10.288, 9.997, 12.085], [2.232, 6.563, 5.655], [10.348, 1.769, 10.074], [5.374, 5.364, 9.604], [7.843, 6.963, 11.978], [8.367, 3.389, 9.908], [1.394, 10.363, 12.338], [7.074, 5.351, 5.226], [8.817, 5.601, 8.796], [0.466, 5.073, 10.087], [9.993, 3.36, 5.988], [10.052, 7.523, 10.1], [4.786, 4.759, 12.79], [3.708, 4.437, 5.7], [0.685, 9.931, 9.398], [3.584, 1.677, 6.308], [1.684, 3.964, 12.062], [7.146, 3.866, 5.894], [2.963, 4.27, 9.869], [3.638, 8.911, 10.522], [7.714, 1.313, 10.997], [3.021, 7.879, 11.637], [5.812, 2.971, 5.664], [6.08, 9.781, 16.484], [0.564, 6.34, 22.125], [7.568, 6.34, 22.118], [4.067, 10.221, 20.648], [5.816, 2.386, 21.748], [7.567, 10.223, 20.649], [5.817, 3.856, 20.356], [9.319, 6.385, 20.163], [9.316, 2.385, 21.755], [1.905, 1.94, 16.519], [3.588, 3.142, 16.358], [4.232, 7.608, 17.652], [8.403, 2.778, 14.025], [5.818, 6.384, 20.162], [9.318, 3.857, 20.364], [0.794, 0.491, 15.361], [2.03, 0.722, 11.11], [2.54, 10.031, 16.378], [7.91, -0.248, 15.448], [7.567, 4.971, 20.645], [7.563, 3.533, 22.176], [0.596, 0.186, 18.547], [0.567, 4.973, 20.651], [3.941, 5.695, 14.311], [5.371, 7.151, 15.31], [9.394, 1.144, 14.928], [5.582, 6.176, 17.215], [5.853, 0.812, 17.89], [4.104, 2.193, 18.05], [6.939, 3.448, 12.862], [2.314, 1.137, 20.166], [2.316, 9.109, 20.364], [0.87, 7.306, 14.678], [7.455, 1.661, 16.977], [4.0, 7.309, 12.803], [0.565, 10.223, 20.651], [5.819, 1.133, 20.165], [10.332, 4.276, 16.406], [2.313, 6.388, 20.167], [0.472, 5.36, 18.44], [4.067, 4.972, 20.647], [4.769, 1.626, 15.652], [4.068, 6.338, 22.121], [10.358, 6.432, 16.126], [9.316, 9.108, 20.359], [4.068, 3.531, 22.174], [7.518, 10.319, 18.682], [5.818, 9.106, 20.358], [4.157, 8.931, 16.079], [8.616, 4.166, 15.425], [2.087, 4.694, 16.59], [0.566, 1.091, 22.126], [1.924, 5.686, 13.842], [9.158, 1.03, 18.072], [2.317, 2.385, 21.751], [0.467, 9.164, 14.837], [7.565, 8.782, 22.176], [0.564, 8.783, 22.176], [9.328, -0.63, 16.829], [1.257, 7.901, 18.018], [2.49, 0.771, 18.065], [2.316, 7.636, 21.752], [4.067, 8.78, 22.175], [0.567, 3.533, 22.178], [4.836, 9.93, 14.165], [7.567, 1.09, 22.125], [4.135, -0.328, 18.488], [4.066, 1.089, 22.12], [2.317, 3.858, 20.362], [9.316, 1.136, 20.169], [5.817, 7.634, 21.748], [9.316, 7.634, 21.749], [9.984, 2.743, 17.568], [4.876, 4.736, 15.948], [9.136, 8.297, 11.901], [4.8, 1.945, 12.959], [6.102, 8.064, 13.237], [1.623, 0.778, 13.639], [8.114, 8.847, 14.106], [6.921, 1.14, 14.266], [0.454, 3.538, 14.554], [2.292, 6.348, 17.862], [7.438, 6.332, 17.734], [3.085, 3.62, 14.379], [9.336, 7.545, 18.004]]}, "notes_on_the_results": {"known_limit": "Where our DFT code holds a lanthanide's 4f shell in the core, it uses pslibrary's PAW files with an added f projector. That projector was set by agreement with VASP, so a repeat in VASP isn't wholly independent. "}, "run_times": ["melt and quench of 2 cells with the learned potential PET-MAD, 64 runs (157 atoms): 1,991 to 5,179 s each on 4 vCPUs (AMD EPYC, Intel Xeon).", "r²SCAN relaxation in our DFT code, 126 runs (157 atoms): 367 to 2,082 s each on 16 vCPUs (AMD EPYC, Intel Xeon).", "HSE06 single point in our DFT code, 4 runs (157 atoms): 545 to 947 s each on 16 vCPUs (AMD EPYC)."]}